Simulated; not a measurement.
{"material": "P6/mmm LaZn₅(11-21) on Fm-3m ZrN(100)", "family": "joints between two conductors", "design": {"substrate": "ZrN", "film": "LaZn5", "fit": 1}, "method": "One abrupt interface between two stoichiometric slabs in vacuum, at 0 K, with the film strained to the substrate. Indices are on the axes of each space group's standard setting. Each crystal was relaxed beforehand in r²SCAN+rVV10 in VASP. The learned potential PET-MAD ranked its faces and endings, and with D3 chose the arrangement, and but for magnetic metals and some other magnets set the film's thinning and inner displacements and each slab's far face, which DFT holds as they are. r²SCAN+rVV10 in our DFT code (PAW, 480 eV, dipole correction) relaxed up to 6 Å on each side of the interface, and the same atoms of each slab alone, for up to three pairs of endings. The values are those of the pair with the highest work of separation less the cost of its two cuts, which is the potential's less what the bare slabs gain in DFT.", "check_against_measurements": {"summary": "The works were compared with published values for 30 pairs. The 6 pairs of solid elements, whose values rest on estimated surface energies, were 0.27 J/m² off (root mean square), but the 24 of a metal on a carbide, nitride or boride, mostly measured as liquid drops and then raised by 28% (the median by which the solid metals' calculated surface energies exceed their liquids' measured surface tensions), were 1.3 J/m² too high on average, and their differences hardly beat predicting none (1.15 against 1.26 J/m²). The work functions of 41 faces, nearly all of elements, were 0.31 eV off, and 0.11 eV too low on average. Works between other compounds, and the distance, are unchecked. About a fifth of the library was added after this comparison: most of its magnets, ordered alloys and semimetals, every crystal of over 24 atoms, and those with Pr, Nd or a noble gas.", "properties": {"work of separation": {"bar": "missed, with an error in a change of 1.18 J/m², against a bar of 0.45 and 1.44 for predicting no change", "least_change_taken_as_resolved": "1.45 J/m²"}, "contact potential": {"bar": "missed, with an error in a change of 0.41 eV, against a bar of 0.30 and 0.82 for predicting no change", "least_change_taken_as_resolved": "0.45 eV"}}}, "warnings": ["Nothing tests how far the two crystals would react in time, or whether this interface could be grown. Other faces, endings or oxygen contents can give very different values."], "caution": "Some of these results are doubtful; see the notes after them.", "substrate": {"formula": "ZrN", "space_group": "Fm-3m", "lattice_lengths_A": [4.58, 4.58, 4.58], "face": "(100)", "cells_in_the_ending": 1, "outer_planes_before_relaxing": "ZrN, ZrN at 2.3 Å", "on_the_relaxed_bare_face": "each element's outermost atom lies at a depth of 0.0 Å for N and 0.2 Å for Zr", "bare_work_function_eV": 2.15}, "film": {"formula": "LaZn5", "space_group": "P6/mmm", "lattice_lengths_A": [5.41, 5.41, 4.183], "face": "(11-21)", "cells_in_the_ending": 1, "outer_planes_before_relaxing": "Zn, LaZn₄ at 1.1 Å, Zn at 2.3 Å", "on_the_relaxed_bare_face": "each element's outermost atom lies at a depth of 0.0 Å for Zn and 0.6 Å for La", "note": "The lattice lengths are the unstrained crystal's, and the bare levels the strained film's.", "bare_work_function_eV": 3.87}, "fit": "2 cells of LaZn₅(11-21) on 9 of ZrN(100), with [11-2-6] along [011], in 94.4 Å² and 180 atoms; the film is strained by +3.7% and −2.5% in the plane and −0.5% along its normal", "values": {"work_of_separation_J_per_m2": 1.59, "shortest_distance_across_A": 2.11, "contact_potential_eV": 1.73}, "standard_errors": {"work_of_separation_J_per_m2": 0.02, "contact_potential_eV": 0.05, "shortest_distance_across_A": 0.01}, "definitions": {"work_of_separation_J_per_m2": "The energy to part the interface into two relaxed slabs, with the film still strained.", "shortest_distance_across_A": "The shortest distance between an atom of the substrate and one of the film.", "contact_potential_eV": "The film's work function less the substrate's, on the bare faces that join.", "standard_errors": "Rough allowances for tied endings, a field in a slab, charge in r²SCAN's bands or a semimetal's gap on the k-mesh. They aren't statistical, and leave out the method's own error."}, "search": ["the learned potential PET-MAD, with D3's dispersion, relaxed 32 placings of 2 pairs of endings, and has a work of separation of 1.69 J/m² for this one", "ZrN ends, before relaxing and in one cell of its face, in ZrN, ZrN at 2.3 Å", "LaZn₅ ends, before relaxing and in one cell of its face, in Zn, LaZn₄ at 1.1 Å, Zn at 2.3 Å"], "other_endings": ["in the same DFT with LaZn₅ ending in LaZn₄, Zn at 1.1 Å, LaZn₄ at 2.3 Å, which ranks 0.05 J/m² behind: contact potential +1.62 eV and work of separation 1.55 J/m², with a bare work function of 3.77 eV for LaZn₅ and Zn–N nearest across (its joined cell's furthest atom, of Zn, moved 1.39 Å; less sure, for a rearranged joined cell)", "another pair of endings ties with the first, in this ranking or in the potential's alone, so its values could have come first"], "bonding": "shortest distance across 2.11 Å (Zn–N, the film's atom first); contacts within 1.17 times their covalent radii and 0.7 Å of both atoms' shortest: Zn–N 2.1 per nm² at 2.11 Å, Zn–Zr 9.5 per nm² at 2.79–3.25 Å, La–N 1.1 per nm² at 2.85 Å, La–Zr 3.2 per nm² at 3.30–3.87 Å", "structure": {"cell_A": [[9.716, 0.0, 0.0], [0.0, 9.716, 0.0], [0.0, 0.0, 40.32]], "symbols": "Zr N Zr N Zr N Zr N Zr N Zr N Zr N Zr N Zr N Zr N Zr N Zr N Zr N Zr N Zr N Zr N Zr N Zr N Zr N Zr N Zr N Zr N Zr N Zr N Zr N Zr N Zr N Zr N Zr N Zr N Zr N Zr N Zr N Zr N Zr N Zr N Zr N Zr N Zr N Zr N Zr N Zr N Zr N Zr N Zr N Zr N Zr N Zr N Zr N Zr N Zr N Zr N Zr N Zr N La Zn Zn Zn Zn Zn La Zn Zn Zn Zn Zn La Zn Zn Zn Zn Zn La Zn Zn Zn Zn Zn La Zn Zn Zn Zn Zn La Zn Zn Zn Zn Zn La Zn Zn Zn Zn Zn La Zn Zn Zn Zn Zn La Zn Zn Zn Zn Zn La Zn Zn Zn Zn Zn La Zn Zn Zn Zn Zn La Zn Zn Zn Zn Zn", "substrate_atoms": 108, "positions_from_the_learned_potential_A": [[1.62, 1.62, 7.54], [0.0, 3.24, 7.34], [9.72, 9.71, 9.72], [1.62, 1.62, 9.69], [1.62, 1.62, 12.0], [3.24, -0.0, 12.0], [0.0, 0.0, 14.29], [1.62, 1.62, 14.29], [1.61, 1.62, 16.55], [0.0, 9.71, 16.64], [0.04, 0.08, 18.91], [1.62, 1.65, 18.79], [1.62, 4.86, 7.54], [0.0, 6.48, 7.34], [9.72, 3.24, 9.72], [1.62, 4.86, 9.69], [1.62, 4.86, 12.0], [3.24, 3.24, 12.0], [-0.0, 3.24, 14.29], [1.62, 4.86, 14.29], [1.61, 4.87, 16.57], [9.72, 3.24, 16.66], [9.69, 3.24, 18.91], [1.62, 4.84, 18.83], [1.62, 8.1, 7.54], [0.0, 0.0, 7.34], [9.72, 6.48, 9.72], [1.62, 8.1, 9.69], [1.62, 8.1, 12.0], [3.24, 6.48, 12.0], [-0.0, 6.48, 14.29], [1.62, 8.1, 14.29], [1.61, 8.09, 16.61], [0.0, 6.48, 16.67], [0.04, 6.46, 18.98], [1.65, 8.11, 18.94], [4.86, 1.62, 7.54], [3.24, 3.24, 7.34], [3.24, 9.71, 9.72], [4.86, 1.62, 9.69], [4.86, 1.62, 12.0], [6.48, -0.0, 12.0], [3.24, -0.0, 14.29], [4.86, 1.62, 14.29], [4.85, 1.6, 16.53], [3.24, 9.71, 16.63], [3.26, 0.01, 18.84], [4.85, 1.61, 18.77], [4.86, 4.86, 7.54], [3.24, 6.48, 7.34], [3.24, 3.24, 9.72], [4.86, 4.86, 9.69], [4.86, 4.86, 12.0], [6.48, 3.24, 12.0], [3.24, 3.24, 14.29], [4.86, 4.86, 14.29], [4.85, 4.88, 16.55], [3.23, 3.24, 16.6], [3.19, 3.2, 18.81], [4.84, 4.85, 18.75], [4.86, 8.1, 7.54], [3.24, 0.0, 7.34], [3.24, 6.48, 9.72], [4.86, 8.1, 9.69], [4.86, 8.1, 12.0], [6.48, 6.48, 12.0], [3.24, 6.48, 14.29], [4.86, 8.1, 14.29], [4.87, 8.08, 16.57], [3.24, 6.48, 16.64], [3.28, 6.5, 18.9], [4.89, 8.11, 18.8], [8.1, 1.62, 7.54], [6.48, 3.24, 7.34], [6.48, 9.71, 9.72], [8.1, 1.62, 9.69], [8.1, 1.62, 12.0], [9.72, -0.0, 12.0], [6.48, -0.0, 14.29], [8.1, 1.62, 14.29], [8.11, 1.61, 16.56], [6.49, 9.71, 16.64], [6.45, 0.01, 18.91], [8.08, 1.64, 18.82], [8.1, 4.86, 7.54], [6.48, 6.48, 7.34], [6.48, 3.24, 9.72], [8.1, 4.86, 9.69], [8.1, 4.86, 12.0], [9.72, 3.24, 12.0], [6.48, 3.24, 14.29], [8.1, 4.86, 14.29], [8.11, 4.88, 16.59], [6.47, 3.24, 16.59], [6.46, 3.2, 18.74], [8.08, 4.82, 18.9], [8.1, 8.1, 7.54], [6.48, 0.0, 7.34], [6.48, 6.48, 9.72], [8.1, 8.1, 9.69], [8.1, 8.1, 12.0], [9.72, 6.48, 12.0], [6.48, 6.48, 14.29], [8.1, 8.1, 14.29], [8.1, 8.09, 16.6], [6.49, 6.48, 16.67], [6.46, 6.44, 18.97], [8.1, 8.1, 18.85], [9.28, 3.57, 32.9], [4.36, 1.93, 32.98], [4.36, 5.2, 32.98], [6.79, 6.03, 32.87], [6.79, 1.1, 32.87], [6.08, 3.57, 31.89], [2.98, 3.57, 30.68], [7.8, 1.96, 30.65], [7.8, 5.18, 30.65], [5.36, 1.11, 30.67], [5.36, 6.03, 30.66], [9.54, 3.57, 29.56], [6.37, 3.57, 28.43], [6.39, 6.77, 28.44], [6.4, 0.36, 28.44], [3.95, 6.01, 28.43], [3.96, 1.14, 28.43], [3.25, 3.57, 27.34], [0.11, 3.57, 26.2], [4.97, 1.92, 26.21], [4.97, 5.22, 26.21], [7.4, 6.0, 26.21], [7.4, 1.14, 26.21], [6.69, 3.54, 25.06], [3.57, 3.57, 23.67], [8.48, 1.82, 24.0], [8.44, 5.25, 24.03], [5.96, 1.19, 23.98], [5.94, 5.94, 24.05], [0.56, 3.48, 22.75], [7.3, 3.55, 21.87], [6.85, 6.59, 21.88], [6.8, 0.4, 21.8], [4.34, 6.52, 21.76], [4.71, 1.66, 21.04], [4.71, 4.43, 20.79], [4.42, 8.43, 32.9], [9.22, 6.79, 32.98], [9.21, 0.34, 32.98], [1.93, 1.18, 32.87], [1.93, 5.95, 32.87], [1.22, 8.43, 31.89], [7.83, 8.43, 30.68], [2.94, 6.82, 30.65], [2.94, 0.32, 30.65], [0.51, 5.97, 30.67], [0.51, 1.17, 30.66], [4.68, 8.43, 29.56], [1.51, 8.43, 28.43], [1.54, 1.91, 28.44], [1.54, 5.22, 28.44], [8.81, 1.15, 28.43], [8.81, 6.0, 28.43], [8.11, 8.43, 27.34], [4.97, 8.43, 26.2], [0.11, 6.78, 26.21], [0.11, 0.36, 26.21], [2.54, 1.15, 26.21], [2.54, 6.0, 26.21], [1.84, 8.45, 25.13], [8.37, 8.41, 24.01], [3.53, 6.8, 24.06], [3.56, 0.38, 23.92], [1.2, 5.89, 23.96], [1.21, 1.14, 23.9], [5.3, 8.45, 23.02], [1.87, 8.29, 21.74], [2.05, 1.78, 21.23], [1.91, 4.91, 21.05], [9.42, 0.93, 21.77], [9.47, 6.05, 21.87], [8.35, 8.27, 20.9]], "relaxed_positions_A": [[1.62, 1.62, 7.54], [0.0, 3.24, 7.34], [9.72, 9.71, 9.72], [1.62, 1.62, 9.69], [1.62, 1.62, 12.0], [3.24, 0.0, 12.0], [0.0, 0.0, 14.29], [1.62, 1.62, 14.29], [1.61, 1.62, 16.53], [0.01, 9.71, 16.64], [0.04, 0.06, 18.9], [1.61, 1.66, 18.74], [1.62, 4.86, 7.54], [0.0, 6.48, 7.34], [9.72, 3.24, 9.72], [1.62, 4.86, 9.69], [1.62, 4.86, 12.0], [3.24, 3.24, 12.0], [0.0, 3.24, 14.29], [1.62, 4.86, 14.29], [1.61, 4.87, 16.55], [9.71, 3.25, 16.66], [9.7, 3.23, 18.92], [1.62, 4.84, 18.82], [1.62, 8.1, 7.54], [0.0, 0.0, 7.34], [9.72, 6.48, 9.72], [1.62, 8.1, 9.69], [1.62, 8.1, 12.0], [3.24, 6.48, 12.0], [0.0, 6.48, 14.29], [1.62, 8.1, 14.29], [1.62, 8.09, 16.6], [0.01, 6.48, 16.67], [0.03, 6.46, 18.98], [1.65, 8.12, 18.94], [4.86, 1.62, 7.54], [3.24, 3.24, 7.34], [3.24, 9.71, 9.72], [4.86, 1.62, 9.69], [4.86, 1.62, 12.0], [6.48, 0.0, 12.0], [3.24, 0.0, 14.29], [4.86, 1.62, 14.29], [4.86, 1.59, 16.52], [3.23, 9.7, 16.63], [3.27, 0.02, 18.85], [4.85, 1.6, 18.74], [4.86, 4.86, 7.54], [3.24, 6.48, 7.34], [3.24, 3.24, 9.72], [4.86, 4.86, 9.69], [4.86, 4.86, 12.0], [6.48, 3.24, 12.0], [3.24, 3.24, 14.29], [4.86, 4.86, 14.29], [4.85, 4.88, 16.55], [3.24, 3.24, 16.62], [3.19, 3.2, 18.84], [4.84, 4.85, 18.74], [4.86, 8.1, 7.54], [3.24, 0.0, 7.34], [3.24, 6.48, 9.72], [4.86, 8.1, 9.69], [4.86, 8.1, 12.0], [6.48, 6.48, 12.0], [3.24, 6.48, 14.29], [4.86, 8.1, 14.29], [4.88, 8.09, 16.56], [3.23, 6.49, 16.64], [3.27, 6.49, 18.92], [4.9, 8.12, 18.79], [8.1, 1.62, 7.54], [6.48, 3.24, 7.34], [6.48, 9.71, 9.72], [8.1, 1.62, 9.69], [8.1, 1.62, 12.0], [9.72, 0.0, 12.0], [6.48, 0.0, 14.29], [8.1, 1.62, 14.29], [8.11, 1.61, 16.54], [6.49, 9.71, 16.64], [6.47, 0.01, 18.93], [8.09, 1.64, 18.77], [8.1, 4.86, 7.54], [6.48, 6.48, 7.34], [6.48, 3.24, 9.72], [8.1, 4.86, 9.69], [8.1, 4.86, 12.0], [9.72, 3.24, 12.0], [6.48, 3.24, 14.29], [8.1, 4.86, 14.29], [8.11, 4.87, 16.57], [6.48, 3.24, 16.59], [6.45, 3.19, 18.76], [8.08, 4.8, 18.86], [8.1, 8.1, 7.54], [6.48, 0.0, 7.34], [6.48, 6.48, 9.72], [8.1, 8.1, 9.69], [8.1, 8.1, 12.0], [9.72, 6.48, 12.0], [6.48, 6.48, 14.29], [8.1, 8.1, 14.29], [8.1, 8.09, 16.58], [6.49, 6.47, 16.66], [6.47, 6.45, 18.96], [8.1, 8.1, 18.83], [9.27, 3.57, 32.97], [4.35, 1.93, 33.05], [4.35, 5.2, 33.05], [6.78, 6.03, 32.94], [6.78, 1.09, 32.94], [6.07, 3.57, 31.96], [2.97, 3.57, 30.75], [7.79, 1.96, 30.72], [7.79, 5.17, 30.72], [5.36, 1.11, 30.74], [5.35, 6.03, 30.73], [9.53, 3.57, 29.63], [6.36, 3.57, 28.5], [6.38, 6.77, 28.51], [6.39, 0.36, 28.51], [3.94, 6.01, 28.5], [3.95, 1.14, 28.5], [3.24, 3.57, 27.41], [0.1, 3.57, 26.27], [4.96, 1.92, 26.28], [4.96, 5.22, 26.28], [7.39, 6.0, 26.28], [7.39, 1.14, 26.28], [6.68, 3.55, 25.09], [3.56, 3.58, 23.78], [8.48, 1.79, 24.04], [8.45, 5.26, 24.08], [5.95, 1.17, 24.02], [5.94, 5.95, 24.08], [0.54, 3.48, 22.78], [7.29, 3.55, 21.93], [6.77, 6.62, 21.85], [6.8, 0.39, 21.8], [4.24, 6.52, 21.76], [4.72, 1.66, 21.09], [4.74, 4.44, 20.81], [4.41, 8.42, 32.97], [9.21, 6.79, 33.05], [9.2, 0.34, 33.05], [1.92, 1.18, 32.94], [1.92, 5.95, 32.94], [1.21, 8.43, 31.96], [7.82, 8.43, 30.75], [2.93, 6.81, 30.72], [2.93, 0.32, 30.72], [0.5, 5.97, 30.74], [0.5, 1.17, 30.73], [4.67, 8.43, 29.63], [1.5, 8.43, 28.5], [1.53, 1.91, 28.51], [1.53, 5.22, 28.51], [8.8, 1.15, 28.5], [8.8, 6.0, 28.5], [8.1, 8.43, 27.41], [4.96, 8.43, 26.27], [0.1, 6.77, 26.28], [0.1, 0.36, 26.28], [2.53, 1.14, 26.28], [2.53, 6.0, 26.28], [1.82, 8.44, 25.18], [8.33, 8.39, 24.08], [3.51, 6.8, 24.1], [3.55, 0.36, 24.01], [1.17, 5.93, 23.96], [1.19, 1.11, 23.92], [5.26, 8.43, 23.07], [1.88, 8.33, 21.77], [2.09, 1.77, 21.32], [1.92, 4.95, 21.15], [9.42, 0.97, 21.76], [9.41, 6.05, 21.86], [8.36, 8.28, 20.92]], "largest_force_eV_per_A": 0.032}, "notes_on_the_results": {"warnings": ["The joined cell has rearranged, moving an atom of Zn in LaZn₅ by 1.3 Å, and another search could end elsewhere."]}, "run_times": ["structure search with the learned potential PET-MAD and D3 (180 atoms): 258 s on 16 vCPUs (AMD EPYC).", "r²SCAN+rVV10 relaxation of a slab in our DFT code, 5 runs (72 to 180 atoms): 134 to 448 s each on 16 vCPUs (AMD EPYC, Intel Xeon).", "r²SCAN+rVV10 single point of a slab in our DFT code, 2 runs (180 atoms): 248 to 595 s each on 60 vCPUs (AMD EPYC, Intel Xeon).", "r²SCAN+rVV10 single point of a slab in our DFT code, 3 runs (72 to 108 atoms): 51 to 98 s each on 16 vCPUs (AMD EPYC)."]}